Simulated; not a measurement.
{"formula": "MgGe(SO4)3", "space_group": "R3c", "property": "Raman spectrum", "method": {"name": "harmonic modes at Γ, from force constants, Born charges and Raman tensors by perturbation theory in r²SCAN, with Placzek's formula for a powder's areas at 532 nm and 300 K, off resonance", "program": "The DFT code, with our own scripts for the modes, their symmetries and their areas", "known_error": "In our tests on 40 insulators, half of 110 measured Raman lines were met within 1.4%, and nine in ten within 7%; the line of largest area was the one that is measured strongest in 8 of 10 crystals (whose spectra we took from memory), and no efficiency was set against a measured one."}, "notes": ["Strongest means of largest area. Widths aren't calculated, and a narrow line may stand taller.", "Only a few kinds of bond are examined in naming a mode's motion, so it may also stretch others.", "Polar modes are given at their transverse frequencies, with only the Raman area that is scattered within about 15 cm⁻¹ of those. Their longitudinal and oblique waves scatter at other frequencies, and are left out of the lines, the total and the shares.", "Stability away from Γ wasn't calculated.", "The remaining notes are on the crystal's structure and ground state.", "The gap in r²SCAN is typically 20 to 30% too narrow, by our tests."], "caution": "Some of these results are doubtful; see the notes after them.", "structure": {"cell": {"a": 8.139, "c": 22.682}, "sites": [["Mg", "6a", 0, 0, 0.0018], ["Ge", "6a", 0, 0, 0.2024], ["S", "18b", 0.0625, 0.3688, 0.2724], ["O", "18b", 0.0537, 0.2137, 0.5592], ["O", "18b", 0.0902, 0.207, 0.2543], ["O", "18b", 0.1009, 0.463, 0.6242], ["O", "18b", 0.1988, 0.4431, 0.3247]], "relaxed_in": "r²SCAN", "starting_structure": "a calculated one from the Materials Project"}, "values": {"lines_allowed_by_symmetry": 49, "strongest_line_cm-1": 665, "strongest_line_percent_of_area": 19, "strongest_line_efficiency_1e-9_per_cm_per_sr": 42, "total_efficiency_1e-9_per_cm_per_sr": 220, "lines": [{"frequency_cm-1": 58, "symmetry": "E", "area_percent_of_strongest": 2, "kinetic_energy_and_motion": "O 94%; turns SO₄ groups"}, {"frequency_cm-1": 76, "symmetry": "E", "area_percent_of_strongest": 2, "kinetic_energy_and_motion": "O 87%"}, {"frequency_cm-1": 103, "symmetry": "A1", "area_percent_of_strongest": 17, "kinetic_energy_and_motion": "O 72%, S 26%; shifts SO₄ groups"}, {"frequency_cm-1": 131, "symmetry": "E", "area_percent_of_strongest": "<1", "kinetic_energy_and_motion": "O 87%; turns SO₄ groups"}, {"frequency_cm-1": 137, "symmetry": "A1", "area_percent_of_strongest": 6, "kinetic_energy_and_motion": "O 72%, Ge 17%; turns SO₄ groups"}, {"frequency_cm-1": 139, "symmetry": "E", "area_percent_of_strongest": 2, "kinetic_energy_and_motion": "O 70%, S 19%; shifts SO₄ groups"}, {"frequency_cm-1": 159, "symmetry": "E", "area_percent_of_strongest": 3, "kinetic_energy_and_motion": "O 78%; turns SO₄ groups"}, {"frequency_cm-1": 171, "symmetry": "E", "area_percent_of_strongest": 5, "kinetic_energy_and_motion": "O 67%"}, {"frequency_cm-1": 173, "symmetry": "A1", "area_percent_of_strongest": 20, "kinetic_energy_and_motion": "O 89%; turns SO₄ groups"}, {"frequency_cm-1": 192, "symmetry": "E", "area_percent_of_strongest": 4, "kinetic_energy_and_motion": "O 84%; turns SO₄ groups"}, {"frequency_cm-1": 198, "symmetry": "E", "area_percent_of_strongest": 2, "kinetic_energy_and_motion": "O 65%, S 17%, Mg 16%"}, {"frequency_cm-1": 205, "symmetry": "A1", "area_percent_of_strongest": 3, "kinetic_energy_and_motion": "O 54%, Ge 24%, S 17%"}, {"frequency_cm-1": 214, "symmetry": "E", "area_percent_of_strongest": 2, "kinetic_energy_and_motion": "O 61%, Ge 27%"}, {"frequency_cm-1": 236, "symmetry": "E", "area_percent_of_strongest": 2, "kinetic_energy_and_motion": "O 68%, S 27%; shifts SO₄ groups"}, {"frequency_cm-1": 244, "symmetry": "A1", "area_percent_of_strongest": 1, "kinetic_energy_and_motion": "O 76%; turns SO₄ groups"}, {"frequency_cm-1": 269, "symmetry": "E", "area_percent_of_strongest": "<1", "kinetic_energy_and_motion": "Ge 69%, O 22%"}, {"frequency_cm-1": 326, "symmetry": "E", "area_percent_of_strongest": 3, "kinetic_energy_and_motion": "O 49%, Mg 46%"}, {"frequency_cm-1": 330, "symmetry": "E", "area_percent_of_strongest": 2, "kinetic_energy_and_motion": "Mg 56%, O 34%"}, {"frequency_cm-1": 336, "symmetry": "A1", "area_percent_of_strongest": "<1", "kinetic_energy_and_motion": "Mg 60%, O 39%"}, {"frequency_cm-1": 346, "symmetry": "E", "area_percent_of_strongest": "<1", "kinetic_energy_and_motion": "O 61%, Mg 32%"}, {"frequency_cm-1": 394, "symmetry": "A1", "area_percent_of_strongest": "<1", "kinetic_energy_and_motion": "O 76%, Ge 21%; stretches Ge–O"}, {"frequency_cm-1": 395, "symmetry": "E", "area_percent_of_strongest": "<1", "kinetic_energy_and_motion": "O 95%; bends SO₄ groups"}, {"frequency_cm-1": 411, "symmetry": "E", "area_percent_of_strongest": 3, "kinetic_energy_and_motion": "O 75%, Ge 21%; stretches Ge–O"}, {"frequency_cm-1": 427, "symmetry": "E", "area_percent_of_strongest": 3, "kinetic_energy_and_motion": "O 98%; bends SO₄ groups"}, {"frequency_cm-1": 444, "symmetry": "A1", "area_percent_of_strongest": 9, "kinetic_energy_and_motion": "O 98%; bends SO₄ groups"}, {"frequency_cm-1": 478, "symmetry": "E", "area_percent_of_strongest": 18, "kinetic_energy_and_motion": "O 97%; bends SO₄ groups"}, {"frequency_cm-1": 484, "symmetry": "A1", "area_percent_of_strongest": 95, "kinetic_energy_and_motion": "O 94%; bends SO₄ groups"}, {"frequency_cm-1": 486, "symmetry": "E", "area_percent_of_strongest": 22, "kinetic_energy_and_motion": "O 95%; bends SO₄ groups"}, {"frequency_cm-1": 560, "symmetry": "E", "area_percent_of_strongest": 3, "kinetic_energy_and_motion": "O 73%, S 26%; bends SO₄ groups"}, {"frequency_cm-1": 574, "symmetry": "A1", "area_percent_of_strongest": 2, "kinetic_energy_and_motion": "O 69%, S 26%; bends SO₄ groups"}, {"frequency_cm-1": 576, "symmetry": "E", "area_percent_of_strongest": 7, "kinetic_energy_and_motion": "O 68%, S 27%; bends SO₄ groups"}, {"frequency_cm-1": 593, "symmetry": "E", "area_percent_of_strongest": 14, "kinetic_energy_and_motion": "O 69%, S 30%; bends SO₄ groups"}, {"frequency_cm-1": 614, "symmetry": "A1", "area_percent_of_strongest": 5, "kinetic_energy_and_motion": "O 64%, S 31%; bends SO₄ groups"}, {"frequency_cm-1": 614, "symmetry": "E", "area_percent_of_strongest": 4, "kinetic_energy_and_motion": "O 62%, S 33%; bends SO₄ groups"}, {"frequency_cm-1": 665, "symmetry": "A1", "area_percent_of_strongest": 100, "kinetic_energy_and_motion": "O 68%, S 32%; bends SO₄ groups"}, {"frequency_cm-1": 674, "symmetry": "E", "area_percent_of_strongest": 4, "kinetic_energy_and_motion": "O 68%, S 29%; bends SO₄ groups"}, {"frequency_cm-1": 687, "symmetry": "E", "area_percent_of_strongest": 14, "kinetic_energy_and_motion": "O 69%, S 26%; bends SO₄ groups"}, {"frequency_cm-1": 876, "symmetry": "E", "area_percent_of_strongest": 18, "kinetic_energy_and_motion": "O 58%, S 42%; stretches S–O antisymmetrically"}, {"frequency_cm-1": 946, "symmetry": "E", "area_percent_of_strongest": 2, "kinetic_energy_and_motion": "O 67%, S 32%; stretches S–O antisymmetrically"}, {"frequency_cm-1": 949, "symmetry": "A1", "area_percent_of_strongest": 1, "kinetic_energy_and_motion": "O 62%, S 37%; stretches S–O antisymmetrically"}, {"frequency_cm-1": 1033, "symmetry": "E", "area_percent_of_strongest": 4, "kinetic_energy_and_motion": "O 82%, S 18%; stretches S–O"}, {"frequency_cm-1": 1037, "symmetry": "E", "area_percent_of_strongest": 3, "kinetic_energy_and_motion": "O 90%; stretches S–O"}, {"frequency_cm-1": 1090, "symmetry": "A1", "area_percent_of_strongest": 31, "kinetic_energy_and_motion": "O 95%; stretches S–O"}, {"frequency_cm-1": 1198, "symmetry": "E", "area_percent_of_strongest": 13, "kinetic_energy_and_motion": "O 71%, S 29%; stretches S–O antisymmetrically"}, {"frequency_cm-1": 1214, "symmetry": "E", "area_percent_of_strongest": 11, "kinetic_energy_and_motion": "O 70%, S 30%; stretches S–O antisymmetrically"}, {"frequency_cm-1": 1274, "symmetry": "E", "area_percent_of_strongest": 11, "kinetic_energy_and_motion": "O 57%, S 43%; stretches S–O antisymmetrically"}, {"frequency_cm-1": 1280, "symmetry": "A1", "area_percent_of_strongest": 39, "kinetic_energy_and_motion": "O 65%, S 35%; stretches S–O antisymmetrically"}, {"frequency_cm-1": 1304, "symmetry": "A1", "area_percent_of_strongest": 3, "kinetic_energy_and_motion": "O 58%, S 42%; stretches S–O antisymmetrically"}, {"frequency_cm-1": 1312, "symmetry": "E", "area_percent_of_strongest": 9, "kinetic_energy_and_motion": "O 58%, S 42%; stretches S–O antisymmetrically"}], "optical_modes_by_where_symmetry_allows_them": {"Raman and infrared": "16A1 + 33E", "neither Raman nor infrared": "17A2"}, "mean_electronic_permittivity": 2.51}, "ground_state": {"method": "r²SCAN", "program": "dft", "energy_above_hull_meV_per_atom": 3, "magnetic_order": "none"}, "notes_on_the_results": {"notes": ["The line at 484 cm⁻¹ is 95% as strong as the strongest, so a small error could make them change places.", "In the vibration at 665 cm⁻¹, with the largest move of an atom taken as 0.1 Å, the first-order changes of length include 0.00 to +0.04 Å for S–O (1.44 to 1.53 Å long, and changing most at 1.53), +0.07 to +0.08 Å for Ge–O (1.88 Å long) and −0.11 to −0.03 Å for Mg–O (2.04 to 2.05 Å long).", "For the three strongest lines, the sites with at least 15% of the kinetic energy are: S (32%), O1 (19%), O2 (17%) and O4 (16%) in the A1 line at 665 cm⁻¹; O4 (34%), O1 (31%) and O3 (17%) in the A1 line at 484 cm⁻¹; O3 (43%) and S (35%) in the A1 line at 1280 cm⁻¹. An element's sites are numbered in the structure's order.", "The remaining notes are on the crystal's structure and ground state.", "The crystal's relaxation moved far from the starting structure."]}, "run_times": {"this_property": ["r²SCAN DFPT Γ-point phonons, permittivity and Born charges with their ground state (34 atoms, 25 k-points, further k-points of its own for the field's response): 91 s on 16 vCPUs (AMD EPYC).", "r²SCAN DFPT Raman tensors and χ⁽²⁾ with their ground state (34 atoms, 2×2×2 k-mesh, 3×3×3 k-mesh for the density and further k-points of its own for the field's response): 95 s on 16 vCPUs (Intel Xeon).", "Together these used 50 vCPU-minutes."]}}